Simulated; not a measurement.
{"formula": "Ni3Cu", "space_group": "R-3m", "property": "relaxed structure and formation energy", "method": {"name": "r²SCAN", "program": "dft", "known_error": "On magnetic metals in our tests, it missed measured formation enthalpies by 0.08 eV per atom and volumes by 2% on average. Its competing phases and elements may have used one too. Put on one zero, their energies agreed within 0.13 meV per atom in nine of ten, but about one magnetic run in fifty ended in another state."}, "notes": ["A learned potential took the relaxation's first steps, and DFT finished it. No distortion of lower symmetry was looked for, except any that an order of spins or orbitals brings, so the crystal may be unstable against one.", "The hull is built from a list of measured and predicted phases of these elements, in the same method. Most of those were relaxed by a learned potential and then loosely by DFT, which in a few left the potential's cell as it was.", "In our tests the cohesive energies of 22 transition metals missed by 0.4 eV per atom on average, and a compound carries its elements' errors in proportion.", "The states at the Fermi level are averaged over about 0.1 eV.", "A label such as Ni1 counts that element's sites, in the structure's order.", "The formation energy is relative to ferromagnetic fcc Ni and fcc Cu.", "r²SCAN can give a metal moments that are too large, or that the real one lacks, and can choose the wrong order."], "caution": "Some of these results are doubtful; see the notes after them.", "values": {"formation_energy_eV_per_atom": 0.026, "energy_above_hull_meV_per_atom": 26, "cohesive_energy_eV_per_atom": 4.44, "band_gap_eV": 0.0, "states_at_fermi_level_per_eV_per_atom": 1.02, "unenhanced_sommerfeld_coefficient_mJ_per_K2_per_mol_of_atoms": 2.4, "density_g_per_cm3": 9.28, "volume_Å3_per_atom": 10.72, "magnetic_order": "ferromagnetic", "kind_of_order_is_decided_in_this_method": false, "net_moment_μB_per_formula_unit": 2.03, "dimensions_of_bonding": 3, "is_polar": false, "nearest_neighbours_Å": {"Ni–Ni": 2.45, "Cu–Cu": 2.47}, "neighbours": {"Ni1": "12 Ni (6 at 2.45 and 6 at 2.47 Å) [cuboctahedron]", "Ni2": "9 Ni (3 at 2.45 and 6 at 2.47 Å) and 3 Cu at 2.51 Å [cuboctahedron]", "Cu": "6 Cu at 2.47 Å and 6 Ni at 2.51 Å [cuboctahedron]"}, "lowest_mixture_of_other_formulas": [{"formula": "Ni", "share_of_atoms": 0.75}, {"formula": "Cu", "share_of_atoms": 0.25}], "energy_above_that_mixture_meV_per_atom": 26}, "structure": {"cell": {"a": 2.472, "c": 24.301}, "sites": [["Ni", "3a", 0, 0, 0], ["Ni", "6c", 0, 0, 0.2516], ["Cu", "3b", 0, 0, 0.5]], "relaxed_in": "r²SCAN", "before_relaxation": {"source": "a calculated one from the Alexandria database", "space_group": "R-3m", "cell": {"a": 2.501, "c": 24.603}, "sites": [["Ni", "3a", 0, 0, 0], ["Ni", "6c", 0, 0, 0.2514], ["Cu", "3b", 0, 0, 0.5]]}}, "notes_on_the_results": {"notes": ["Another structure of this formula, one from the Materials Project in space group I4/mmm, lies 15 meV per atom above the crystal.", "The relaxed crystal is itself among the listed phases, one from Alexandria.", "The magnetic order is undecided, since the lowest states are too close to rank with confidence."]}, "run_times": {"relaxation_and_ground_state": ["The learned potential PET-OMat, first guess at the structure, which DFT may not use (4 atoms): 8 s on 4 vCPUs (AMD EPYC).", "r²SCAN single point, 4 runs: from 5 s (4 atoms, 256 k-points, spin-polarised) to 12 s (8 atoms, 512 k-points, spin-polarised, light settings) on 4 vCPUs (AMD EPYC), summing to 30 s.", "r²SCAN single point, 3 runs (spin-polarised): from 12 s (8 atoms, 1,000 k-points) to 25 s (8 atoms, 2,700 k-points) on 16 vCPUs (AMD EPYC), summing to 57 s.", "r²SCAN relaxation (4 atoms, 1,024 k-points, spin-polarised, 5 steps): 11 s on 4 vCPUs (AMD EPYC).", "r²SCAN relaxation, 4 runs (spin-polarised): from 15 s (4 atoms, 5,400 k-points, 6 steps) to 26 s (8 atoms, 1,000 k-points, 4 steps) on 16 vCPUs (AMD EPYC), summing to 79 s.", "r²SCAN single point, 4 runs (spin-polarised, light settings): from 14 s to 2.8 min (both of those: 8 atoms, 512 k-points) on 4 vCPUs (AMD EPYC), summing to 5.2 min.", "r²SCAN single point, 4 runs (8 atoms, 512 k-points, spin-polarised, light settings): 10 to 26 s each on 16 vCPUs (AMD EPYC), summing to 77 s.", "r²SCAN single point with band energies (4 atoms, 5,400 k-points, bands at 525 k-points, spin-polarised): 16 s on 16 vCPUs (AMD EPYC).", "Together these used 85 vCPU-minutes."]}}